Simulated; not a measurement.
{"conductor": "Ag (fcc)", "space_group": "Fm-3m (225)", "shape": "a free-standing (100) film", "atoms_in_the_bare_cut's_repeat": "Ag6", "nominal_thickness_nm_at_r²SCAN's_lattice": 1.23, "series": ["The (100) films of Ag (fcc)", "Conductors' bare films of about 1.15 nm in thickness"], "about": "The ballistic conductance counts the channels that are open along the current, with the atoms at rest. It's the most that this perfect periodic structure could pass, with ideal contacts, and isn't a resistivity: a real line conducts far less once it's longer than a mean free path, and roughness can scatter its surface's states most.", "method": "Plane-wave PAW DFT in VASP, in r²SCAN, PBEsol, RPBE and PBEsol+SOC, at 450 eV, with the datasets Ag, about 15 Å of vacuum and no dipole correction. The structure is r²SCAN's, and in PBEsol and RPBE it's scaled evenly to that method's own bulk volume, without being relaxed again. PBEsol+SOC adds spin–orbit coupling to PBEsol's converged potential, without further self-consistency. The self-consistent run, which gives the work function, has a Gaussian smearing of 0.06 eV, and k-points that span 96 Å or more. In its fixed potential we took the bands and their slopes at 391 k-points in r²SCAN, on a mesh that is 2 times as fine near the Fermi level. Our own script then continued each level linearly across its cell of that mesh, found the chemical potential at 300 K, and averaged the number of open channels over the electrons' energies. The bulk's values are calculated likewise, along the same direction. The nominal thickness is that of a layer that holds the conductor's atoms at the bulk's mean volume for an atom. The excess energy is at 0 K, over as much of the bulk crystal as its atoms make. 1 fΩ m² is 10⁻¹⁵ Ω m², and one quantum is 77.5 µS.", "structure_found_by": "It's a flat cut through the crystal. It keeps r²SCAN's bulk lattice along its plane, in the shortest repeat. PBEsol relaxed all its atoms, both as cut and from a shaken start with no symmetry. The shaken one ended no lower, to within 4 meV, so r²SCAN then relaxed the other. Longer repeats and other packings weren't searched, so it needn't be the lowest form, and a real film might reconstruct or break up. r²SCAN's relaxation has 0.1 eV of smearing, and k-points that span 40 Å or more. With those it also tried a start with parallel moments and one with mixed signs. No moment of 0.1 μB stayed that lowers the cell by 3 meV, so the final runs start with no spin.", "tests": "Our sums gave free electrons' exact conductance within 1% in one, two and three dimensions, but they can miscount at a node or a small gap, usually upwards, unless the mesh there is very fine. Several metals' bulk conductances are within about 1% of those that a second code, our DFT code, gave by another method, and CoSi's and CuAl2's within 3%. A finer mesh moved most tested bulks' by at most about 1%. In seven films, of Cu, Ru, Mo, NiAl, MoP, CoSi and NbAs, a cutoff of 600 eV, 5 Å more vacuum, denser k-points or a finer mesh for the bands moved r²SCAN's conductance by at most 1.1%, its excess energy by 0.4% and its work function by 0.03 eV (0.7%). ", "lab_check": "The conductance hasn't been checked against measurements. The work functions missed our check, on 24 clean faces of ten elements, in films of 1.5 nm or more, against Derry, Kern and Worth's recommended values (as arXiv:1902.07811 quotes them). On average r²SCAN's were 0.28 eV (5.9%) off, PBEsol's 0.20 eV (4.2%) and RPBE's 0.41 eV (8.7%), mostly too low, where our mark was 5%. Their changes between faces were 38 to 43% off, against a mark of 35%, though about 89% had the right sign.", "results": {"r²SCAN": {"ballistic_conductance_along": {"[011]": {"in_quanta_of_2e2_over_h_per_nm_of_width": 13.6, "per_area_of_the_cross_section_per_fOhm_m2": 0.854, "the_bulk's_per_fOhm_m2": 0.907, "over_the_bulk's": 0.942, "quanta_with_the_chemical_potential_shifted_by_eV": {"-0.2": 13.6, "-0.1": 13.5, "+0.1": 13.6, "+0.2": 14.2}, "conductivity_over_the_bulk's_if_all_states_had_one_lifetime": 0.893}, "[001]": {"in_quanta_of_2e2_over_h_per_nm_of_width": 12.7, "per_area_of_the_cross_section_per_fOhm_m2": 0.797, "the_bulk's_per_fOhm_m2": 0.856, "over_the_bulk's": 0.93, "quanta_with_the_chemical_potential_shifted_by_eV": {"-0.2": 12.7, "-0.1": 12.6, "+0.1": 12.7, "+0.2": 13.3}, "conductivity_over_the_bulk's_if_all_states_had_one_lifetime": 0.893}}, "density_of_states_at_the_chemical_potential_per_eV_and_atom_of_the_conductor": 0.245, "the_bulk's_density_of_states": 0.258, "work_function_eV": 4.21, "excess_energy_eV_per_atom": 0.175, "excess_energy_per_nominal_surface_J_m2": 1.0}, "PBEsol": {"lengths_scaled_by": 0.9872, "ballistic_conductance_along": {"[011]": {"in_quanta_of_2e2_over_h_per_nm_of_width": 13.6, "per_area_of_the_cross_section_per_fOhm_m2": 0.865, "the_bulk's_per_fOhm_m2": 0.925, "over_the_bulk's": 0.935, "quanta_with_the_chemical_potential_shifted_by_eV": {"-0.2": 13.5, "-0.1": 13.6, "+0.1": 14.2, "+0.2": 14.5}, "conductivity_over_the_bulk's_if_all_states_had_one_lifetime": 0.866}, "[001]": {"in_quanta_of_2e2_over_h_per_nm_of_width": 12.5, "per_area_of_the_cross_section_per_fOhm_m2": 0.795, "the_bulk's_per_fOhm_m2": 0.87, "over_the_bulk's": 0.914, "quanta_with_the_chemical_potential_shifted_by_eV": {"-0.2": 12.5, "-0.1": 12.6, "+0.1": 13.0, "+0.2": 13.3}, "conductivity_over_the_bulk's_if_all_states_had_one_lifetime": 0.866}}, "density_of_states_at_the_chemical_potential_per_eV_and_atom_of_the_conductor": 0.257, "the_bulk's_density_of_states": 0.262, "work_function_eV": 4.38, "excess_energy_eV_per_atom": 0.188, "excess_energy_per_nominal_surface_J_m2": 1.1}, "RPBE": {"lengths_scaled_by": 1.0253, "ballistic_conductance_along": {"[011]": {"in_quanta_of_2e2_over_h_per_nm_of_width": 13.2, "per_area_of_the_cross_section_per_fOhm_m2": 0.812, "the_bulk's_per_fOhm_m2": 0.867, "over_the_bulk's": 0.937, "quanta_with_the_chemical_potential_shifted_by_eV": {"-0.2": 13.3, "-0.1": 13.2, "+0.1": 13.2, "+0.2": 13.6}, "conductivity_over_the_bulk's_if_all_states_had_one_lifetime": 0.89}, "[001]": {"in_quanta_of_2e2_over_h_per_nm_of_width": 12.5, "per_area_of_the_cross_section_per_fOhm_m2": 0.764, "the_bulk's_per_fOhm_m2": 0.822, "over_the_bulk's": 0.929, "quanta_with_the_chemical_potential_shifted_by_eV": {"-0.2": 12.5, "-0.1": 12.4, "+0.1": 12.4, "+0.2": 12.8}, "conductivity_over_the_bulk's_if_all_states_had_one_lifetime": 0.89}}, "density_of_states_at_the_chemical_potential_per_eV_and_atom_of_the_conductor": 0.268, "the_bulk's_density_of_states": 0.284, "work_function_eV": 4.04, "excess_energy_eV_per_atom": 0.112, "excess_energy_per_nominal_surface_J_m2": 0.61}, "PBEsol+SOC": {"lengths_scaled_by": 0.9872, "ballistic_conductance_along": {"[011]": {"in_quanta_of_2e2_over_h_per_nm_of_width": 13.6, "per_area_of_the_cross_section_per_fOhm_m2": 0.866, "the_bulk's_per_fOhm_m2": 0.925, "over_the_bulk's": 0.937, "quanta_with_the_chemical_potential_shifted_by_eV": {"-0.2": 13.5, "-0.1": 13.6, "+0.1": 14.2, "+0.2": 14.5}, "conductivity_over_the_bulk's_if_all_states_had_one_lifetime": 0.865}, "[001]": {"in_quanta_of_2e2_over_h_per_nm_of_width": 12.5, "per_area_of_the_cross_section_per_fOhm_m2": 0.795, "the_bulk's_per_fOhm_m2": 0.87, "over_the_bulk's": 0.914, "quanta_with_the_chemical_potential_shifted_by_eV": {"-0.2": 12.5, "-0.1": 12.5, "+0.1": 13.0, "+0.2": 13.3}, "conductivity_over_the_bulk's_if_all_states_had_one_lifetime": 0.865}}, "density_of_states_at_the_chemical_potential_per_eV_and_atom_of_the_conductor": 0.26, "the_bulk's_density_of_states": 0.263}}, "agreement_on_the_conductance_per_area": {"[011]": {"range_across_methods_as_percent_of_their_mean": 6, "it_is": "below the bulk's in every method"}, "[001]": {"range_across_methods_as_percent_of_their_mean": 4, "it_is": "below the bulk's in every method"}}, "inside_the_film": {"about": "In r²SCAN. The shares of the conductance along [011] weigh each state by its projections on the atoms' spheres, which favour d orbitals.", "layers": 6, "spacings_of_the_top_layers_in_the_bulk_and_here_A": [[2.053, 2.01], [2.053, 2.064], [2.053, 2.075]], "percent_of_the_conductance_by_layer_from_the_top": [["Ag", 15.6], ["Ag", 16.5], ["Ag", 17.9], ["Ag", 17.9], ["Ag", 16.5], ["Ag", 15.6]]}, "structure_in_r²SCAN": {"repeat_A": [[2.9027, 0.0, 0.0], [0.0, 2.9027, 0.0]], "currents'_directions": {"[011]": [1.0, 0.0, 0.0], "[001]": [0.707, 0.707, 0.0]}, "atoms_A": [["Ag", 1.451, 1.451, 7.538], ["Ag", 0.0, 0.0, 9.548], ["Ag", 1.451, 1.451, 11.613], ["Ag", 0.0, 0.0, 13.687], ["Ag", 1.451, 1.451, 15.752], ["Ag", 0.0, 0.0, 17.762]]}, "run_times": ["r²SCAN relaxation of a bulk crystal, in VASP (1 atoms): 16 s on 16 vCPUs (Intel Xeon).", "r²SCAN bands of a bulk crystal, in VASP (1 atoms): 154 s on 16 vCPUs (AMD EPYC).", "PBEsol relaxation of a bulk crystal, in VASP, 2 runs (1 atoms): 5 to 8 s each on 16 vCPUs (Intel Xeon).", "PBEsol bands of a bulk crystal, in VASP (1 atoms): 69 s on 16 vCPUs (AMD EPYC).", "RPBE relaxation of a bulk crystal, in VASP, 2 runs (1 atoms): 6 to 12 s each on 16 vCPUs (Intel Xeon).", "RPBE bands of a bulk crystal, in VASP (1 atoms): 113 s on 16 vCPUs (Intel Xeon).", "PBEsol bands with spin–orbit coupling of a bulk crystal, in VASP (1 atoms): 325 s on 16 vCPUs (Intel Xeon).", "PBEsol relaxation of a film, in VASP, 2 runs (6 atoms): 66 to 142 s each on 16 vCPUs (AMD EPYC).", "r²SCAN relaxation of a film, in VASP (6 atoms): 221 s on 16 vCPUs (AMD EPYC).", "r²SCAN single point of a film, in VASP, 2 runs (6 atoms): 111 to 156 s each on 16 vCPUs (AMD EPYC).", "r²SCAN bands of a film, in VASP (6 atoms): 956 s on 16 vCPUs (Intel Xeon).", "r²SCAN single point of a bulk crystal, in VASP (1 atoms): 230 s on 16 vCPUs (AMD EPYC).", "PBEsol bands of a film, in VASP (6 atoms): 610 s on 16 vCPUs (Intel Xeon).", "PBEsol single point of a bulk crystal, in VASP (1 atoms): 43 s on 16 vCPUs (AMD EPYC).", "RPBE bands of a film, in VASP (6 atoms): 465 s on 16 vCPUs (AMD EPYC).", "RPBE single point of a bulk crystal, in VASP (1 atoms): 99 s on 16 vCPUs (AMD EPYC).", "PBEsol bands with spin–orbit coupling of a film, in VASP (6 atoms): 1,207 s on 16 vCPUs (AMD EPYC)."]}